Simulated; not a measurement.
{"formula": "Eu2Ir2O7", "space_group": "Fd-3m", "property": "electric field gradients and quadrupole couplings", "method": {"name": "r²SCAN", "program": "dft", "known_error": "These runs use the DFT code's usual PAW data, as the ground state did."}, "notes": ["The gradients are for atoms at rest. Vzz is the tensor's principal value of largest size. A coupling is the size of eQVzz/h, for the isotope's tabulated quadrupole moment Q (Stone, IAEA, INDC(NDS)-0833, 2021). A site's number counts its element's sites in the structure's order.", "Spin–orbit coupling is left out, which can move the gradients at and beside Eu and Ir. In our tests it moved some heavy elements' by next to nothing, and Bi's in Bi₂Se₃ by over half.", "The gradients are those of the magnetic state, whose order, uneven filling of the orbitals or slight distortion can give a site a gradient or an asymmetry that the structure's symmetry forbids. Where it makes a site's atoms differ, the largest is given. An NQR line leaves out the hyperfine field of that order, which would split it.", "The remaining notes are on the crystal's structure and ground state.", "r²SCAN can make the volume of a compound of divalent Eu 5% too small. It also binds trivalent Eu too weakly, by about 0.6 eV for each Eu atom beyond its usual error, in our test against measurement.", "r²SCAN can choose the wrong magnetic order in a metal."], "caution": "The crystal's structure or ground state is in some doubt; see the notes after the results.", "values": {"sites": {"Eu": {"Vzz_1e21_V_per_m2": null}, "Ir": {"Vzz_1e21_V_per_m2": -16.3, "asymmetry": 0.0, "Vzz_axis": "along ⟨111⟩", "isotope": "191Ir", "quadrupole_coupling_size_MHz": 321, "highest_NQR_line_MHz": 161}, "O1": {"Vzz_1e21_V_per_m2": 0.0}, "O2": {"Vzz_1e21_V_per_m2": 8.03, "asymmetry": 0.28, "isotope": "17O", "quadrupole_coupling_size_MHz": 4.97, "highest_NQR_line_MHz": 1.47}}}, "structure": {"origin_choice": 2, "cell": {"a": 10.294}, "sites": [["Eu", "16c", 0, 0, 0], ["Ir", "16d", 0.5, 0.5, 0.5], ["O", "8a", 0.125, 0.125, 0.125], ["O", "48f", 0.4203, 0.125, 0.125]], "relaxed_in": "r²SCAN", "starting_structure": "a calculated one from the Materials Project"}, "ground_state": {"method": "r²SCAN", "program": "dft", "energy_above_hull_meV_per_atom": 0, "magnetic_order": "ferromagnetic"}, "notes_on_the_results": {"notes": ["In 10²¹ V/m², Vzz comes out as −17.9 (asymmetry 0.00) at Eu. That isn't given as a value, since the f shell isn't half full, and this calculation can't be relied on for which of its orbitals are filled.", "Among the atoms of Ir, Vzz lies along 4 different directions.", "By Löwdin's projections in the DFT code, Ir's d orbitals hold 6.98 electrons, and dxy + dx²−y² − (dxz + dyz)/2 − dz² is −0.39, with z along the axis of Vzz. These counts move charge from anions to cations, so they compare only between sites with like neighbours, and to about 0.03 electron. A positive imbalance makes Vzz more positive, but uneven p orbitals, which aren't counted, often outweigh it.", "The gradient at Ir is less sure than the known error says.", "At O2, a coarser mesh of k-points may change the gradient by up to a quarter, or by 0.04 × 10²¹ V/m² where it is small.", "The remaining notes are on the crystal's structure and ground state.", "Its Eu has a moment of about 6 μB, which marks it as trivalent, or nearly so. The real trivalent ion has no moment in its ground state, since its orbital moment, which is left out here, cancels its spin. r²SCAN also puts its one empty majority-spin 4f level at or just above the Fermi level, which closes any real gap or makes it far too narrow.", "r²SCAN puts europium's filled 4f states too high, which often closes a gap, and then makes its magnetic order unreliable. In that functional the crystal's electrons nearly fill whole bands, so the real one may well be a semiconductor."]}, "run_times": {"this_property": ["r²SCAN single point with electric field gradients (22 atoms, 9×9×9 k-mesh, spin-polarised): 4.0 min on 4 vCPUs (Intel Xeon).", "r²SCAN single point with electric field gradients on a coarser k-mesh as a check (22 atoms, 7×7×7 k-mesh, spin-polarised): 2.1 min on 4 vCPUs (Intel Xeon).", "r²SCAN single point (22 atoms, 432 k-points, spin-polarised): 34 s on 16 vCPUs (AMD EPYC).", "Together these used 34 vCPU-minutes."]}}